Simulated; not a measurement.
{"formula": "Cs2S3", "space_group": "Cmc2_1", "property": "dielectric response", "method": {"name": "r²SCAN perturbation theory for the field, and r²SCAN+rVV10 finite displacements for the vibrations, at 0 K", "program": "dft", "known_error": "In our tests against measurements, in r²SCAN, electronic permittivities of main-group and closed-shell compounds were typically 4% too high (65 crystals), and static ones under 20 were 4% off (85, mostly measured at room temperature)."}, "notes": ["The indices and the reflectance, at normal incidence, hold well below the gap and above the vibrations, and the polarisability is by Clausius and Mossotti's relation. A single permittivity is a mean over directions, and the single index and the reflectance follow from the mean electronic permittivity. The principal indices are listed lowest first, and the birefringence is their spread.", "Tensors have x along a and y in the plane of a and b, and a Born tensor is that of the atom at its site's listed position, with a row for each direction of the field. An element's sites are numbered in the structure's order.", "The listed frequencies are harmonic, at Γ and transverse, with each degenerate set given once. Stability away from Γ wasn't calculated.", "The static permittivity is for a cell that keeps its shape, so it leaves out any part from a piezoelectric strain.", "The remaining notes are on the crystal's structure and ground state.", "The gap in r²SCAN+rVV10 is typically 20 to 30% too narrow, by our tests."], "structure": {"cell": {"a": 7.619, "b": 11.006, "c": 7.957}, "sites": [["Cs", "4a", 0, 0.0704, 0], ["Cs", "4a", 0, 0.3983, 0.7738], ["S", "4a", 0, 0.2938, 0.3053], ["S", "8b", 0.2204, 0.3346, 0.1599]], "relaxed_in": "r²SCAN+rVV10", "starting_structure": "a measured one from the Crystallography Open Database"}, "values": {"static_permittivity": 6.87, "electronic_permittivity": 3.7, "ionic_permittivity": 3.17, "refractive_index": 1.92, "principal_refractive_indices": [1.84, 1.869, 2.053], "birefringence": 0.213, "reflectance_below_the_gap": 0.1, "electronic_polarisability_Å3_per_formula_unit": 18.9, "static_permittivity_tensor": [[8.79, 0, 0], [0, 5.82, 0], [0, 0, 6.0]], "electronic_permittivity_tensor": [[4.21, 0, 0], [0, 3.39, 0], [0, 0, 3.49]], "born_charges_e": [{"site": "Cs1", "mean": 1.33, "tensor": [[1.35, 0, 0], [0, 1.45, 0.02], [0, 0, 1.19]]}, {"site": "Cs2", "mean": 1.25, "tensor": [[1.04, 0, 0], [0, 1.48, -0.06], [0, -0.1, 1.24]]}, {"site": "S1", "mean": 0.09, "tensor": [[1.31, 0, 0], [0, -0.74, -0.29], [0, -0.32, -0.3]]}, {"site": "S2", "mean": -1.34, "tensor": [[-1.85, -0.29, 0.42], [-0.09, -1.09, 0.05], [0.05, 0.07, -1.07]]}], "infrared_active_frequencies_cm-1": [30, 34, 58, 60, 64, 67, 67, 68, 98, 107, 118, 132, 133, 145, 165, 177, 236, 237, 448, 462, 465], "permittivity_that_each_adds": [0.27, 0.0, 0.0, 0.0, 0.03, 0.13, 0.94, 0.04, 0.76, 0.0, 0.08, 0.03, 0.63, 0.13, 0.0, 0.0, 0.0, 0.01, 0.11, 0.0, 0.01], "other_optical_frequencies_cm-1": [32, 44, 72, 117, 142, 450], "highest_polar_longitudinal_frequency_cm-1": 466}, "ground_state": {"method": "r²SCAN+rVV10", "program": "dft", "energy_above_hull_meV_per_atom": 0, "magnetic_order": "none"}, "notes_on_the_results": {"notes": ["Of the 3.17 that the ions add to the mean permittivity, 0.94 comes from the vibration at 67 cm⁻¹ (kinetic energy 68% S and 32% Cs), 0.76 from that at 98 cm⁻¹ (72% S and 28% Cs) and 0.63 from that at 133 cm⁻¹ (70% S and 30% Cs). The lowest vibration that adds 0.1 or more is at 30 cm⁻¹ (72% Cs and 28% S), and adds 0.27. The polar vibrations' mean frequency, weighted by what each adds and taken over inverse squares, is 68 cm⁻¹.", "The lowest optical vibration's kinetic energy is 72% Cs and 28% S, and the highest one's 100% S."]}, "run_times": {"this_property": ["r²SCAN+rVV10 finite-difference Γ-point phonons with their ground state (10 atoms, 48 k-points): 1.7 min on 4 vCPUs (AMD EPYC 9R45).", "r²SCAN DFPT permittivity and Born charges with their ground state (10 atoms, 48 k-points, further k-points of its own for the field's response): 23 s on 16 vCPUs (AMD EPYC).", "Together these used 13 vCPU-minutes."]}}